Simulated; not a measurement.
{"formula": "BaMg2FeH8", "space_group": "P-3m1", "property": "surface energy and band edges", "of": {"face": "(1 0 -1 1)", "termination": "half a plane of Ba, with 2 H at 0.70 Å beneath it as cut"}, "method": {"name": "r²SCAN on a slab, with HSE06 for the band edges that are marked so", "program": "dft", "known_error": "In our tests on ten faces, ionisation energies were on average 0.4 eV off in HSE06 and 0.8 in r²SCAN, and up to 1.1 and 1.7 too low (MgO), and seven faces' affinities 0.3 and 0.4 eV off on average, and up to 0.9 and 1.2; the surface energy is untested."}, "notes": ["The band edges are the crystal's own, and leave out the face's states in the gap.", "The cut leaves half of one plane on each side, and a face that ends in a whole plane can have very different values.", "The cut breaks 16.7 Ba–H (2.73 to 2.82 Å) and 5.6 Mg–H (2.18 Å) bonds per nm², besides 11.1 Mg–H (2.27 Å) contacts, for the two new faces together.", "The slab is bare and stoichiometric. A learned potential (PET-OMat) chose its cut and starting positions, from which r²SCAN relaxed it, with its middle held. A reconstruction may have been missed.", "The remaining notes are on the crystal's structure and ground state.", "The gap in r²SCAN is typically 20 to 30% too narrow, by our tests."], "caution": "Some of these results are doubtful; see the notes after them.", "values": {"surface_energy_J_per_m2": 0.77, "ionisation_energy_eV": 2.81, "electron_affinity_eV": 0.89, "ionisation_energy_hse06_eV": 3.91, "electron_affinity_hse06_eV": 0.4, "gap_at_face_eV": 1.73, "filled_surface_states_above_valence_top_eV": 0.19, "tensile_surface_stress_averaged_over_directions_N_per_m": -0.1, "outer_atoms_move_out_from_slab_middle_A": {"Ba": -0.21}}, "structure": {"cell": {"a": 4.533, "c": 6.911}, "sites": [["Ba", "1a", 0, 0, 0], ["Mg", "2d", "1/3", "2/3", 0.389], ["Fe", "1b", 0, 0, 0.5], ["H", "2d", "1/3", "2/3", 0.1125], ["H", "6i", 0.1598, 0.8402, 0.6353]], "relaxed_in": "r²SCAN", "starting_structure": "a calculated one from the Materials Project", "slab": {"atoms": 144, "thickness_A": 20.5, "surface_cell": {"a": 8.27, "b": 9.07, "gamma": 105.9}}}, "ground_state": {"method": "r²SCAN", "program": "dft", "energy_above_hull_meV_per_atom": 0, "magnetic_order": "none"}, "notes_on_the_results": {"notes": ["The band edges in HSE06 rest on its gap for the crystal, of 3.52 eV. If this gap lies between the filled and the empty d levels of Fe, HSE06 may overstate it, since in pyrite it sets such levels over 1 eV farther apart than GW does (Zhang and Jiang, 2021, Front. Chem. 9, 747972)."]}, "run_times": {"this_property": ["The learned potential PET-OMat, first guess at the structure, which DFT may not use (12 atoms): 9 s on 4 vCPUs (AMD EPYC).", "The learned potential PET-OMat, screening and relaxations of candidate slabs, 3 runs (at most 128 atoms): from 90 s (1 face) to 6.5 min (12 faces) on 16 vCPUs (Intel Xeon), summing to 10 min.", "r²SCAN relaxation in a fixed cell, 5 runs (cell with vacuum): from 10 s (36 atoms, 16 k-points, 3 steps) to 34 s (144 atoms, 4 k-points, 4 steps) on 16 vCPUs (AMD EPYC), summing to 99 s.", "r²SCAN relaxation in a fixed cell (24 atoms, 16 k-points, cell with vacuum, 5 steps): 21 s on 4 vCPUs (Intel Xeon).", "r²SCAN single point, 9 runs: from 7 s (12 atoms, 100 k-points) to 23 s (36 atoms, 25 k-points, cell with vacuum) on 4 vCPUs (Intel Xeon), summing to 2.4 min.", "r²SCAN single point, 4 runs (cell with vacuum): from 14 s (60 atoms, 15 k-points) to 33 s (144 atoms, 9 k-points) on 16 vCPUs, summing to 86 s.", "r²SCAN single point with band energies, 3 runs (cell with vacuum): from 11 s (36 atoms, 25 k-points, bands at 12 k-points) to 72 s (144 atoms, 9 k-points, bands at 17 k-points) on 16 vCPUs (AMD EPYC), summing to 1.7 min.", "r²SCAN single point with band energies, 2 runs (12 atoms, bands at 1 k-point): 6 s (100 k-points) and 6 s (75 k-points) on 4 vCPUs (Intel Xeon).", "HSE06 single point with band energies (12 atoms, 100 k-points, bands at 2 k-points): 15 s on 16 vCPUs (AMD EPYC).", "HSE06 single point, 3 runs (cell with vacuum): from 16 s (36 atoms, 6 k-points) to 83 s (96 atoms, 4 k-points) on 16 vCPUs, summing to 1.9 min.", "Together these used 4.8 vCPU-hours.", "These runs were for 3 cuts of its faces together."]}}